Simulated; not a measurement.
{"formula": "TaNiB2", "space_group": "Pnma", "property": "surface energy and work function", "of": {"face": "(1 0 0)", "termination": "half a plane of Ni, with Ta at 0.80 Å beneath it as cut"}, "method": {"name": "r²SCAN on a slab", "program": "dft", "known_error": "In our r²SCAN tests, work functions were 0.2 eV too low on average and up to 0.7 (37 faces of 16 crystals), and five elements' mean surface energies within 21% of measurement; compounds' are untested."}, "notes": ["The slab has no spin, so any moment that Ni would take up at the face is left out.", "The surface stress is rough: in our test on one face of a metal, it went from 0.8 to 1.9 N/m with the mesh and the thickness.", "The cut leaves half of one plane on each side, and a face that ends in a whole plane can have very different values.", "The cut breaks 23.7 Ta–B (2.39 to 2.41 Å), 19.8 Ni–B (2.02 to 2.15 Å), 19.8 Ta–Ni (2.69 to 2.99 Å) and 7.9 Ta–Ta (3.10 Å) bonds per nm², for the two new faces together.", "The slab is bare and stoichiometric. A learned potential (PET-OMat) chose its cut and starting positions, from which r²SCAN relaxed it. A reconstruction may have been missed, and no other thickness was tried.", "The values leave out spin–orbit coupling."], "values": {"surface_energy_J_per_m2": 3.19, "work_function_eV": 4.33, "tensile_surface_stress_averaged_over_directions_N_per_m": 3.2, "outer_atoms_move_out_from_slab_middle_A": {"Ni": -0.05}}, "structure": {"cell": {"a": 5.992, "b": 3.108, "c": 8.132}, "sites": [["Ta", "4c", 0.133, 0.25, 0.1327], ["Ni", "4c", 0.0005, 0.25, 0.6159], ["B", "4c", 0.1715, 0.25, 0.8318], ["B", "4c", 0.241, 0.25, 0.4243]], "relaxed_in": "r²SCAN", "starting_structure": "a measured one from the Crystallography Open Database", "slab": {"atoms": 64, "thickness_A": 12.0, "surface_cell": {"a": 3.11, "b": 16.26, "gamma": 90.0}}}, "ground_state": {"method": "r²SCAN", "program": "dft", "energy_above_hull_meV_per_atom": 0, "magnetic_order": "none"}, "notes_on_the_results": {"notes": ["Another cut of this face gives 3.21 J/m², as the mean of its two sides."]}, "run_times": {"this_property": ["The learned potential PET-OMat, first guess at the structure, which DFT may not use (16 atoms): 9 s on 4 vCPUs (Intel Xeon).", "The learned potential PET-OMat, screening and relaxations of candidate slabs, 4 runs (at most 112 atoms): from 43 s (1 face) to 2.9 min (13 faces) on 16 vCPUs (AMD EPYC), summing to 5.7 min.", "r²SCAN relaxation in a fixed cell (32 atoms, 84 k-points, cell with vacuum, 5 steps): 30 s on 16 vCPUs (AMD EPYC).", "r²SCAN single point, 5 runs: from 96 s (16 atoms, 1,440 k-points) to 2.8 min (32 atoms, 792 k-points) on 4 vCPUs, summing to 10 min.", "r²SCAN single point, 3 runs: from 17 s (16 atoms, 1,386 k-points) to 64 s (64 atoms, 72 k-points, cell with vacuum) on 16 vCPUs (AMD EPYC), summing to 2.2 min.", "r²SCAN relaxation in a fixed cell, 3 runs (cell with vacuum): from 40 s (64 atoms, 36 k-points, 7 steps) to 57 s (48 atoms, 48 k-points, 5 steps) on 16 vCPUs, summing to 2.5 min.", "Together these used 3.6 vCPU-hours.", "These runs were for 4 cuts of its faces together."]}}